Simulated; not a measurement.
{"material": "amorphous Y₀.₉Ga₀.₁O₁.₅ on 4H-SiC", "family": "amorphous insulators on GaN and silicon carbide", "design": {"channel": "4H-SiC", "host": "Y", "guest": "Ga", "share": 0.1, "nitrogen": 0}, "what": "one periodic stack of partly crystallised Y₀.₉Ga₀.₁O₁.₅ and 4H-SiC(0001), with two interfaces", "formula": "Ga4Y34C120H24O69Si120", "method": "Quenched from the melt with the learned potential PET-MAD, and partly relaxed in r²SCAN with the channel's inner planes held. The barriers use this stack's line-up, HSE06 edges for the channel, and dielectric-dependent PBE0 edges for the vibrating glass. The channel is two mirrored halves, whose backs are capped with hydrogen and face each other across a gap.", "check_against_measurements": {"summary": "Barriers for holes were compared with 18 photoemission values from three groups, mostly of simple oxides on GaN. A change of insulator within one group's values was 0.63 eV off, against 1.03 eV for predicting no change, but among the metal oxides alone it was hardly better than predicting no change. Barriers for electrons failed the same check (1.6 eV off, no better than no change), and oxynitrides, the interface's own dipole and the other properties are unchecked.", "properties": {"barrier for holes": {"bar": "missed, with an error in a change of 0.63 eV, where 0.5 was allowed and predicting no change gives 1.03", "least_change_taken_as_resolved": "0.65 eV"}}, "failed": {"barrier for electrons": "an error in a change of 1.63 eV, against a bar of 0.50 and 1.60 for predicting no change"}}, "known_limit": "Against 12 measured cases on GaN and SiC, ten of this method's conduction edges were within about 0.8 eV, as often high as low. MgO's was about 3 eV too low, and that of an oxide of Al and Ti 1.5 eV too high. So a change in the barrier for electrons between insulators was no better than predicting none.", "caveats": ["By our own rule, a cell is partly crystallised if its cations' strongest Bragg peak is over half a perfect crystal's. Glassy ones have 0.15 to 0.4 of it, and some lie between.", "The hybrid's gaps of these glasses can miss those of real films by about 2 eV either way. Silica's is 9.9 eV against a measured 8.9 (Afanas'ev and Stesmans, 2000), and MgO's barriers on GaN are 2.3 eV for holes and 0.1 for electrons, against a measured 1.2 and 2.8 (Supardan and colleagues, 2019)."], "quench_ps": 13.8, "partly_crystallised": true, "strongest_bragg_peak_of_the_cations": 0.551, "barriers_ev": {"electrons": -0.544, "holes": 3.082}, "r2scan_gap_at_one_k_point_ev": 1.784, "largest_force_left_ev_angstrom": 0.132, "structure_from_learned_potential": {"lattice_angstrom": [[9.228, 5.328, 0.0], [-9.228, 5.328, 0.0], [0.0, 0.0, 45.311]], "sites_fractional": [["Si", 0.9969, 0.5009, 0.604], ["Si", 0.1638, 0.8402, 0.6053], ["Si", 0.9961, 0.0045, 0.6036], ["Si", 0.166, 0.3427, 0.6054], ["Si", 0.3274, 0.6727, 0.6057], ["Si", 0.3253, 0.1719, 0.6059], ["Si", 0.4967, 0.505, 0.606], ["Si", 0.666, 0.8347, 0.6051], ["Si", 0.4948, 0.0034, 0.6043], ["Si", 0.6622, 0.332, 0.6052], ["Si", 0.8322, 0.6691, 0.6048], ["Si", 0.8281, 0.1644, 0.6051], ["C", 0.1625, 0.6708, 0.591], ["C", 0.3298, 0.006, 0.5912], ["C", 0.1631, 0.1731, 0.5909], ["C", 0.3325, 0.5069, 0.5915], ["C", 0.4979, 0.8361, 0.5919], ["C", 0.4965, 0.3364, 0.5923], ["C", 0.6646, 0.6678, 0.5914], ["C", 0.8288, 0.0006, 0.5903], ["C", 0.6637, 0.1679, 0.5909], ["C", 0.8291, 0.5002, 0.5913], ["C", 0.9969, 0.8364, 0.5908], ["C", 0.996, 0.3335, 0.5912], ["Si", 0.1662, 0.6675, 0.5494], ["Si", 0.3326, 0.0012, 0.5495], ["Si", 0.1664, 0.168, 0.5494], ["Si", 0.3333, 0.5013, 0.5496], ["Si", 0.4996, 0.8335, 0.5497], ["Si", 0.4993, 0.3338, 0.5499], ["Si", 0.6662, 0.6667, 0.5495], ["Si", 0.8323, 1.0, 0.549], ["Si", 0.6663, 0.1669, 0.5493], ["Si", 0.8324, 0.4999, 0.5494], ["Si", 0.9995, 0.8336, 0.5493], ["Si", 0.9994, 0.333, 0.5494], ["C", 0.1667, 0.5, 0.5355], ["C", 0.3333, 0.8333, 0.5355], ["C", 0.1667, 1.0, 0.5355], ["C", 0.3333, 0.3333, 0.5355], ["C", 0.5, 0.6667, 0.5355], ["C", 0.5, 0.1667, 0.5355], ["C", 0.6667, 0.5, 0.5355], ["C", 0.8333, 0.8333, 0.5355], ["C", 0.6667, 1.0, 0.5355], ["C", 0.8333, 0.3333, 0.5355], ["C", 0.0, 0.6667, 0.5355], ["C", 0.0, 0.1667, 0.5355], ["Si", 0.1667, 0.5, 0.4937], ["Si", 0.3333, 0.8333, 0.4937], ["Si", 0.1667, 1.0, 0.4937], ["Si", 0.3333, 0.3333, 0.4937], ["Si", 0.5, 0.6667, 0.4937], ["Si", 0.5, 0.1667, 0.4937], ["Si", 0.6667, 0.5, 0.4937], ["Si", 0.8333, 0.8333, 0.4937], ["Si", 0.6667, 1.0, 0.4937], ["Si", 0.8333, 0.3333, 0.4937], ["Si", 0.0, 0.6667, 0.4937], ["Si", 0.0, 0.1667, 0.4937], ["C", 0.1667, 0.6667, 0.4797], ["C", 0.3333, 0.0, 0.4797], ["C", 0.1667, 0.1667, 0.4797], ["C", 0.3333, 0.5, 0.4797], ["C", 0.5, 0.8333, 0.4797], ["C", 0.5, 0.3333, 0.4797], ["C", 0.6667, 0.6667, 0.4797], ["C", 0.8333, 0.0, 0.4797], ["C", 0.6667, 0.1667, 0.4797], ["C", 0.8333, 0.5, 0.4797], ["C", 0.0, 0.8333, 0.4797], ["C", 0.0, 0.3333, 0.4797], ["Si", 0.1667, 0.6667, 0.4381], ["Si", 0.3333, 0.0, 0.4381], ["Si", 0.1667, 0.1667, 0.4381], ["Si", 0.3333, 0.5, 0.4381], ["Si", 0.5, 0.8333, 0.4381], ["Si", 0.5, 0.3333, 0.4381], ["Si", 0.6667, 0.6667, 0.4381], ["Si", 0.8333, 0.0, 0.4381], ["Si", 0.6667, 0.1667, 0.4381], ["Si", 0.8333, 0.5, 0.4381], ["Si", 0.0, 0.8333, 0.4381], ["Si", 0.0, 0.3333, 0.4381], ["C", 1.0, 0.5, 0.4243], ["C", 0.1667, 0.8333, 0.4243], ["C", 0.0, 0.0, 0.4243], ["C", 0.1667, 0.3333, 0.4243], ["C", 0.3333, 0.6667, 0.4243], ["C", 0.3333, 0.1667, 0.4243], ["C", 0.5, 0.5, 0.4243], ["C", 0.6667, 0.8333, 0.4243], ["C", 0.5, 1.0, 0.4243], ["C", 0.6667, 0.3333, 0.4243], ["C", 0.8333, 0.6667, 0.4243], ["C", 0.8333, 0.1667, 0.4243], ["Si", 1.0, 0.5, 0.3825], ["Si", 0.1667, 0.8333, 0.3825], ["Si", 0.0, 0.0, 0.3825], ["Si", 0.1667, 0.3333, 0.3825], ["Si", 0.3333, 0.6667, 0.3825], ["Si", 0.3333, 0.1667, 0.3825], ["Si", 0.5, 0.5, 0.3825], ["Si", 0.6667, 0.8333, 0.3825], ["Si", 0.5, 1.0, 0.3825], ["Si", 0.6667, 0.3333, 0.3825], ["Si", 0.8333, 0.6667, 0.3825], ["Si", 0.8333, 0.1667, 0.3825], ["C", 0.1667, 0.6667, 0.3686], ["C", 0.3333, 0.0, 0.3686], ["C", 0.1667, 0.1667, 0.3686], ["C", 0.3333, 0.5, 0.3686], ["C", 0.5, 0.8333, 0.3686], ["C", 0.5, 0.3333, 0.3686], ["C", 0.6667, 0.6667, 0.3686], ["C", 0.8333, 0.0, 0.3686], ["C", 0.6667, 0.1667, 0.3686], ["C", 0.8333, 0.5, 0.3686], ["C", 0.0, 0.8333, 0.3686], ["C", 0.0, 0.3333, 0.3686], ["H", 0.1667, 0.6667, 0.345], ["H", 0.3333, 0.0, 0.345], ["H", 0.1667, 0.1667, 0.345], ["H", 0.3333, 0.5, 0.345], ["H", 0.5, 0.8333, 0.345], ["H", 0.5, 0.3333, 0.345], ["H", 0.6667, 0.6667, 0.345], ["H", 0.8333, 0.0, 0.345], ["H", 0.6667, 0.1667, 0.345], ["H", 0.8333, 0.5, 0.345], ["H", 0.0, 0.8333, 0.345], ["H", 0.0, 0.3333, 0.345], ["Si", 0.0062, 0.4983, 0.9987], ["Si", 0.1721, 0.8307, 0.9997], ["Si", 0.0017, 0.9998, 0.9995], ["Si", 0.1757, 0.3346, 0.0007], ["Si", 0.3376, 0.6629, 0.0004], ["Si", 0.3344, 0.1659, 0.999], ["Si", 0.5068, 0.5015, 0.0002], ["Si", 0.6695, 0.8376, 0.9998], ["Si", 0.5014, 0.996, 0.9995], ["Si", 0.6671, 0.3317, 0.9978], ["Si", 0.8373, 0.6687, 0.9992], ["Si", 0.8406, 0.1672, 0.9987], ["C", 0.1701, 0.6651, 0.0138], ["C", 0.3363, 0.9995, 0.0132], ["C", 0.1692, 0.1649, 0.0141], ["C", 0.34, 0.5006, 0.0146], ["C", 0.5014, 0.8326, 0.0143], ["C", 0.5023, 0.3316, 0.0133], ["C", 0.6718, 0.67, 0.0137], ["C", 0.8368, 0.0015, 0.0139], ["C", 0.6698, 0.1655, 0.012], ["C", 0.8356, 0.4986, 0.0121], ["C", 0.0053, 0.8332, 0.0131], ["C", 0.0048, 0.3329, 0.0136], ["Si", 0.167, 0.6663, 0.0554], ["Si", 0.3337, 0.9999, 0.0552], ["Si", 0.1671, 0.1662, 0.0554], ["Si", 0.3346, 0.5003, 0.0558], ["Si", 0.5001, 0.8333, 0.0556], ["Si", 0.5004, 0.3329, 0.0551], ["Si", 0.6676, 0.6674, 0.0553], ["Si", 0.834, 0.0006, 0.0553], ["Si", 0.6672, 0.1665, 0.0547], ["Si", 0.8334, 0.4995, 0.0546], ["Si", 0.0009, 0.8332, 0.0551], ["Si", 0.0006, 0.3331, 0.0552], ["C", 0.1667, 0.5, 0.0693], ["C", 0.3333, 0.8333, 0.0693], ["C", 0.1667, 1.0, 0.0693], ["C", 0.3333, 0.3333, 0.0693], ["C", 0.5, 0.6667, 0.0693], ["C", 0.5, 0.1667, 0.0693], ["C", 0.6667, 0.5, 0.0693], ["C", 0.8333, 0.8333, 0.0693], ["C", 0.6667, 1.0, 0.0693], ["C", 0.8333, 0.3333, 0.0693], ["C", 0.0, 0.6667, 0.0693], ["C", 0.0, 0.1667, 0.0693], ["Si", 0.1667, 0.5, 0.1111], ["Si", 0.3333, 0.8333, 0.1111], ["Si", 0.1667, 1.0, 0.1111], ["Si", 0.3333, 0.3333, 0.1111], ["Si", 0.5, 0.6667, 0.1111], ["Si", 0.5, 0.1667, 0.1111], ["Si", 0.6667, 0.5, 0.1111], ["Si", 0.8333, 0.8333, 0.1111], ["Si", 0.6667, 1.0, 0.1111], ["Si", 0.8333, 0.3333, 0.1111], ["Si", 0.0, 0.6667, 0.1111], ["Si", 0.0, 0.1667, 0.1111], ["C", 0.1667, 0.6667, 0.1251], ["C", 0.3333, 0.0, 0.1251], ["C", 0.1667, 0.1667, 0.1251], ["C", 0.3333, 0.5, 0.1251], ["C", 0.5, 0.8333, 0.1251], ["C", 0.5, 0.3333, 0.1251], ["C", 0.6667, 0.6667, 0.1251], ["C", 0.8333, 0.0, 0.1251], ["C", 0.6667, 0.1667, 0.1251], ["C", 0.8333, 0.5, 0.1251], ["C", 0.0, 0.8333, 0.1251], ["C", 0.0, 0.3333, 0.1251], ["Si", 0.1667, 0.6667, 0.1667], ["Si", 0.3333, 0.0, 0.1667], ["Si", 0.1667, 0.1667, 0.1667], ["Si", 0.3333, 0.5, 0.1667], ["Si", 0.5, 0.8333, 0.1667], ["Si", 0.5, 0.3333, 0.1667], ["Si", 0.6667, 0.6667, 0.1667], ["Si", 0.8333, 0.0, 0.1667], ["Si", 0.6667, 0.1667, 0.1667], ["Si", 0.8333, 0.5, 0.1667], ["Si", 0.0, 0.8333, 0.1667], ["Si", 0.0, 0.3333, 0.1667], ["C", 1.0, 0.5, 0.1805], ["C", 0.1667, 0.8333, 0.1805], ["C", 0.0, 0.0, 0.1805], ["C", 0.1667, 0.3333, 0.1805], ["C", 0.3333, 0.6667, 0.1805], ["C", 0.3333, 0.1667, 0.1805], ["C", 0.5, 0.5, 0.1805], ["C", 0.6667, 0.8333, 0.1805], ["C", 0.5, 1.0, 0.1805], ["C", 0.6667, 0.3333, 0.1805], ["C", 0.8333, 0.6667, 0.1805], ["C", 0.8333, 0.1667, 0.1805], ["Si", 1.0, 0.5, 0.2223], ["Si", 0.1667, 0.8333, 0.2223], ["Si", 0.0, 0.0, 0.2223], ["Si", 0.1667, 0.3333, 0.2223], ["Si", 0.3333, 0.6667, 0.2223], ["Si", 0.3333, 0.1667, 0.2223], ["Si", 0.5, 0.5, 0.2223], ["Si", 0.6667, 0.8333, 0.2223], ["Si", 0.5, 1.0, 0.2223], ["Si", 0.6667, 0.3333, 0.2223], ["Si", 0.8333, 0.6667, 0.2223], ["Si", 0.8333, 0.1667, 0.2223], ["C", 0.1667, 0.6667, 0.2362], ["C", 0.3333, 0.0, 0.2362], ["C", 0.1667, 0.1667, 0.2362], ["C", 0.3333, 0.5, 0.2362], ["C", 0.5, 0.8333, 0.2362], ["C", 0.5, 0.3333, 0.2362], ["C", 0.6667, 0.6667, 0.2362], ["C", 0.8333, 0.0, 0.2362], ["C", 0.6667, 0.1667, 0.2362], ["C", 0.8333, 0.5, 0.2362], ["C", 0.0, 0.8333, 0.2362], ["C", 0.0, 0.3333, 0.2362], ["H", 0.1667, 0.6667, 0.2598], ["H", 0.3333, 0.0, 0.2598], ["H", 0.1667, 0.1667, 0.2598], ["H", 0.3333, 0.5, 0.2598], ["H", 0.5, 0.8333, 0.2598], ["H", 0.5, 0.3333, 0.2598], ["H", 0.6667, 0.6667, 0.2598], ["H", 0.8333, 0.0, 0.2598], ["H", 0.6667, 0.1667, 0.2598], ["H", 0.8333, 0.5, 0.2598], ["H", 0.0, 0.8333, 0.2598], ["H", 0.0, 0.3333, 0.2598], ["Y", 0.7127, 0.4147, 0.8004], ["Y", 0.3148, 0.7918, 0.7315], ["O", 0.5653, 0.4349, 0.7651], ["O", 0.1628, 0.848, 0.6411], ["O", 0.4586, 0.5335, 0.9094], ["Y", 0.6587, 0.492, 0.6707], ["O", 0.4253, 0.6218, 0.8514], ["O", 0.1862, 0.8298, 0.9622], ["O", 0.0681, 0.971, 0.7942], ["Y", 0.0926, 0.6728, 0.6706], ["O", 0.711, 0.1164, 0.8824], ["O", 0.7011, 0.6562, 0.703], ["O", 0.7783, 0.9582, 0.7029], ["Y", 0.6471, 0.9051, 0.8628], ["Y", 0.0945, 0.966, 0.7413], ["O", 0.4974, 0.513, 0.6427], ["O", 0.3934, 0.5241, 0.7446], ["O", 0.8478, 0.8132, 0.7516], ["O", 0.708, 0.7778, 0.8878], ["O", 0.1618, 0.4302, 0.8809], ["O", 0.4703, 0.1277, 0.9099], ["O", 0.6494, 0.156, 0.6949], ["O", 0.6587, 0.3235, 0.642], ["Y", 0.6321, 0.7681, 0.7341], ["O", 0.3535, 0.7656, 0.9046], ["O", 0.8484, 0.1727, 0.9621], ["O", 0.0165, 0.4982, 0.9629], ["O", 0.8323, 0.6689, 0.6413], ["Y", 0.8102, 0.788, 0.7987], ["Y", 0.5249, 0.1654, 0.8638], ["Y", 0.1451, 0.4132, 0.737], ["Y", 0.6673, 0.6945, 0.9354], ["O", 0.4945, 0.9825, 0.9623], ["Y", 0.0466, 0.3007, 0.9331], ["O", 0.3153, 0.6789, 0.6418], ["Y", 0.3131, 0.1108, 0.7995], ["O", 0.1937, 0.5566, 0.7815], ["O", 0.1753, 0.3624, 0.6415], ["Ga", 0.4107, 0.359, 0.7327], ["O", 0.7083, 0.5203, 0.9109], ["Ga", 0.3464, 0.5914, 0.8914], ["O", 0.2523, 0.3016, 0.8149], ["Ga", 0.8408, 0.1144, 0.729], ["O", 0.9878, 0.3103, 0.8279], ["O", 0.6474, 0.5771, 0.8198], ["Y", 0.1199, 0.7154, 0.7912], ["O", 0.3111, 0.175, 0.7524], ["Y", 0.6708, 0.158, 0.9329], ["O", 0.4761, 0.7688, 0.7014], ["Y", 0.2414, 0.8417, 0.8705], ["Y", 0.198, 0.5061, 0.831], ["O", 0.8174, 0.1533, 0.6413], ["O", 0.4766, 0.9433, 0.8431], ["O", 0.0004, 0.9976, 0.9638], ["O", 0.6671, 0.8476, 0.9643], ["Y", 0.8412, 0.5927, 0.7374], ["Y", 0.1163, 0.185, 0.6721], ["Y", 0.1479, 0.9953, 0.9343], ["Y", 0.618, 0.5542, 0.8697], ["O", 0.8917, 0.6315, 0.789], ["O", 0.0592, 0.9832, 0.6962], ["Ga", 0.3424, 0.8102, 0.9453], ["Y", 0.8588, 0.8459, 0.6722], ["O", 0.27, 0.3489, 0.703], ["O", 0.7842, 0.3752, 0.7537], ["O", 0.4536, 0.3268, 0.8752], ["O", 0.2801, 0.0578, 0.8491], ["O", 0.5204, 0.3203, 0.7049], ["O", 0.8869, 0.3655, 0.9135], ["Y", 0.9243, 0.5829, 0.9303], ["O", 0.6562, 0.3215, 0.9611], ["O", 0.1932, 0.3417, 0.9654], ["O", 0.1328, 0.1635, 0.9078], ["O", 0.4896, 0.0072, 0.6405], ["O", 0.6673, 0.0372, 0.7513], ["O", 0.3491, 0.9745, 0.7093], ["Y", 0.611, 0.9529, 0.6719], ["O", 0.9937, 0.4961, 0.6402], ["Y", 0.4311, 0.1229, 0.673], ["O", 0.3406, 0.6617, 0.9643], ["Y", 0.3533, 0.5572, 0.6746], ["O", 0.9958, 0.1768, 0.7561], ["O", 0.5214, 0.5044, 0.9645], ["Y", 0.4551, 0.5265, 0.792], ["O", 0.9711, 0.2601, 0.7027], ["O", 0.1402, 0.6718, 0.8382], ["O", 0.8739, 0.5308, 0.6918], ["O", 0.3105, 0.1783, 0.6422], ["Y", 0.5796, 0.1967, 0.7408], ["Y", 0.883, 0.3288, 0.8676], ["O", 0.3361, 0.901, 0.7776], ["Y", 0.2364, 0.238, 0.8667], ["O", 0.7839, 0.9727, 0.8209], ["Y", 0.0003, 0.1471, 0.8027], ["O", 0.9907, 0.0105, 0.6393], ["O", 0.6763, 0.8357, 0.6416], ["O", 0.0835, 0.7956, 0.9046], ["O", 0.7226, 0.3685, 0.8483], ["O", 0.8411, 0.6763, 0.9628], ["O", 0.085, 0.7485, 0.7402], ["Y", 0.4817, 0.3392, 0.9306], ["O", 0.5802, 0.7603, 0.7827], ["Y", 0.556, 0.9601, 0.7961], ["Y", 0.848, 0.3213, 0.6729], ["O", 0.1864, 0.584, 0.7036], ["O", 0.3299, 0.1624, 0.9627], ["O", 0.5473, 0.1743, 0.7959]]}, "structure_after_r2scan": {"lattice_angstrom": [[9.228, 5.328, 0.0], [-9.228, 5.328, 0.0], [0.0, 0.0, 45.311]], "sites_fractional": [["Si", 0.9953, 0.4968, 0.604], ["Si", 0.1633, 0.8372, 0.6057], ["Si", 0.9953, 0.0007, 0.6035], ["Si", 0.1651, 0.339, 0.6054], ["Si", 0.3269, 0.6695, 0.6057], ["Si", 0.3252, 0.1691, 0.6059], ["Si", 0.4959, 0.502, 0.6055], ["Si", 0.6662, 0.8315, 0.6048], ["Si", 0.4942, 0.0006, 0.6043], ["Si", 0.662, 0.3291, 0.6049], ["Si", 0.8312, 0.6653, 0.6046], ["Si", 0.828, 0.1613, 0.605], ["C", 0.1616, 0.6678, 0.5914], ["C", 0.3292, 0.003, 0.5914], ["C", 0.1624, 0.1698, 0.5911], ["C", 0.3313, 0.5039, 0.5915], ["C", 0.4975, 0.8335, 0.5921], ["C", 0.4961, 0.3339, 0.5922], ["C", 0.6641, 0.665, 0.5911], ["C", 0.8288, 0.9981, 0.5902], ["C", 0.6633, 0.1649, 0.5909], ["C", 0.8288, 0.4975, 0.5911], ["C", 0.9967, 0.8335, 0.591], ["C", 0.9956, 0.3307, 0.5912], ["Si", 0.1658, 0.667, 0.5495], ["Si", 0.3324, 0.0007, 0.5495], ["Si", 0.1661, 0.1675, 0.5494], ["Si", 0.3331, 0.5008, 0.5496], ["Si", 0.4996, 0.8331, 0.5497], ["Si", 0.4992, 0.3333, 0.5498], ["Si", 0.6662, 0.6662, 0.5493], ["Si", 0.8323, 0.9996, 0.549], ["Si", 0.6662, 0.1663, 0.5493], ["Si", 0.8324, 0.4994, 0.5493], ["Si", 0.9995, 0.8331, 0.5493], ["Si", 0.9992, 0.3323, 0.5494], ["C", 0.1667, 0.5, 0.5355], ["C", 0.3333, 0.8333, 0.5355], ["C", 0.1667, 1.0, 0.5355], ["C", 0.3333, 0.3333, 0.5355], ["C", 0.5, 0.6667, 0.5355], ["C", 0.5, 0.1667, 0.5355], ["C", 0.6667, 0.5, 0.5355], ["C", 0.8333, 0.8333, 0.5355], ["C", 0.6667, 1.0, 0.5355], ["C", 0.8333, 0.3333, 0.5355], ["C", 0.0, 0.6667, 0.5355], ["C", 0.0, 0.1667, 0.5355], ["Si", 0.1667, 0.5, 0.4937], ["Si", 0.3333, 0.8333, 0.4937], ["Si", 0.1667, 1.0, 0.4937], ["Si", 0.3333, 0.3333, 0.4937], ["Si", 0.5, 0.6667, 0.4937], ["Si", 0.5, 0.1667, 0.4937], ["Si", 0.6667, 0.5, 0.4937], ["Si", 0.8333, 0.8333, 0.4937], ["Si", 0.6667, 1.0, 0.4937], ["Si", 0.8333, 0.3333, 0.4937], ["Si", 0.0, 0.6667, 0.4937], ["Si", 0.0, 0.1667, 0.4937], ["C", 0.1667, 0.6667, 0.4797], ["C", 0.3333, 0.0, 0.4797], ["C", 0.1667, 0.1667, 0.4797], ["C", 0.3333, 0.5, 0.4797], ["C", 0.5, 0.8333, 0.4797], ["C", 0.5, 0.3333, 0.4797], ["C", 0.6667, 0.6667, 0.4797], ["C", 0.8333, 0.0, 0.4797], ["C", 0.6667, 0.1667, 0.4797], ["C", 0.8333, 0.5, 0.4797], ["C", 0.0, 0.8333, 0.4797], ["C", 0.0, 0.3333, 0.4797], ["Si", 0.1667, 0.6667, 0.4381], ["Si", 0.3333, 0.0, 0.4381], ["Si", 0.1667, 0.1667, 0.4381], ["Si", 0.3333, 0.5, 0.4381], ["Si", 0.5, 0.8333, 0.4381], ["Si", 0.5, 0.3333, 0.4381], ["Si", 0.6667, 0.6667, 0.4381], ["Si", 0.8333, 0.0, 0.4381], ["Si", 0.6667, 0.1667, 0.4381], ["Si", 0.8333, 0.5, 0.4381], ["Si", 0.0, 0.8333, 0.4381], ["Si", 0.0, 0.3333, 0.4381], ["C", 1.0, 0.5, 0.4243], ["C", 0.1667, 0.8333, 0.4243], ["C", 0.0, 0.0, 0.4243], ["C", 0.1667, 0.3333, 0.4243], ["C", 0.3333, 0.6667, 0.4243], ["C", 0.3333, 0.1667, 0.4243], ["C", 0.5, 0.5, 0.4243], ["C", 0.6667, 0.8333, 0.4243], ["C", 0.5, 1.0, 0.4243], ["C", 0.6667, 0.3333, 0.4243], ["C", 0.8333, 0.6667, 0.4243], ["C", 0.8333, 0.1667, 0.4243], ["Si", 1.0, 0.5, 0.3825], ["Si", 0.1667, 0.8333, 0.3825], ["Si", 0.0, 0.0, 0.3825], ["Si", 0.1667, 0.3333, 0.3825], ["Si", 0.3333, 0.6667, 0.3825], ["Si", 0.3333, 0.1667, 0.3825], ["Si", 0.5, 0.5, 0.3825], ["Si", 0.6667, 0.8333, 0.3825], ["Si", 0.5, 1.0, 0.3825], ["Si", 0.6667, 0.3333, 0.3825], ["Si", 0.8333, 0.6667, 0.3825], ["Si", 0.8333, 0.1667, 0.3825], ["C", 0.1667, 0.6667, 0.3686], ["C", 0.3333, 0.0, 0.3686], ["C", 0.1667, 0.1667, 0.3686], ["C", 0.3333, 0.5, 0.3686], ["C", 0.5, 0.8333, 0.3686], ["C", 0.5, 0.3333, 0.3686], ["C", 0.6667, 0.6667, 0.3686], ["C", 0.8333, 0.0, 0.3686], ["C", 0.6667, 0.1667, 0.3686], ["C", 0.8333, 0.5, 0.3686], ["C", 0.0, 0.8333, 0.3686], ["C", 0.0, 0.3333, 0.3686], ["H", 0.1667, 0.6667, 0.345], ["H", 0.3333, 0.0, 0.345], ["H", 0.1667, 0.1667, 0.345], ["H", 0.3333, 0.5, 0.345], ["H", 0.5, 0.8333, 0.345], ["H", 0.5, 0.3333, 0.345], ["H", 0.6667, 0.6667, 0.345], ["H", 0.8333, 0.0, 0.345], ["H", 0.6667, 0.1667, 0.345], ["H", 0.8333, 0.5, 0.345], ["H", 0.0, 0.8333, 0.345], ["H", 0.0, 0.3333, 0.345], ["Si", 0.0058, 0.4983, 0.9988], ["Si", 0.1719, 0.8313, 0.0001], ["Si", 0.0012, 0.9996, 0.9998], ["Si", 0.1756, 0.3343, 0.0012], ["Si", 0.3369, 0.6629, 0.0005], ["Si", 0.3337, 0.1653, 0.9996], ["Si", 0.5061, 0.5009, 0.0005], ["Si", 0.6689, 0.837, 0.9999], ["Si", 0.5015, 0.9968, 0.0003], ["Si", 0.6667, 0.3319, 0.9982], ["Si", 0.8372, 0.6682, 0.9993], ["Si", 0.8408, 0.1673, 0.9991], ["C", 0.1696, 0.665, 0.0137], ["C", 0.3362, 0.9997, 0.0135], ["C", 0.1687, 0.1645, 0.0142], ["C", 0.3399, 0.5008, 0.0146], ["C", 0.5011, 0.8324, 0.0143], ["C", 0.5019, 0.3313, 0.0134], ["C", 0.6717, 0.6696, 0.0136], ["C", 0.8363, 0.001, 0.0138], ["C", 0.6701, 0.1661, 0.0121], ["C", 0.8357, 0.4987, 0.012], ["C", 0.0047, 0.8329, 0.0131], ["C", 0.0051, 0.3333, 0.0136], ["Si", 0.1669, 0.6662, 0.0554], ["Si", 0.3336, 0.9999, 0.0554], ["Si", 0.1668, 0.166, 0.0555], ["Si", 0.3347, 0.5004, 0.0558], ["Si", 0.5, 0.833, 0.0557], ["Si", 0.5002, 0.3327, 0.0552], ["Si", 0.6677, 0.6674, 0.0553], ["Si", 0.8339, 0.0004, 0.0554], ["Si", 0.6672, 0.1665, 0.0549], ["Si", 0.8334, 0.4995, 0.0547], ["Si", 0.0009, 0.8332, 0.0552], ["Si", 0.0006, 0.3331, 0.0553], ["C", 0.1667, 0.5, 0.0693], ["C", 0.3333, 0.8333, 0.0693], ["C", 0.1667, 1.0, 0.0693], ["C", 0.3333, 0.3333, 0.0693], ["C", 0.5, 0.6667, 0.0693], ["C", 0.5, 0.1667, 0.0693], ["C", 0.6667, 0.5, 0.0693], ["C", 0.8333, 0.8333, 0.0693], ["C", 0.6667, 1.0, 0.0693], ["C", 0.8333, 0.3333, 0.0693], ["C", 0.0, 0.6667, 0.0693], ["C", 0.0, 0.1667, 0.0693], ["Si", 0.1667, 0.5, 0.1111], ["Si", 0.3333, 0.8333, 0.1111], ["Si", 0.1667, 1.0, 0.1111], ["Si", 0.3333, 0.3333, 0.1111], ["Si", 0.5, 0.6667, 0.1111], ["Si", 0.5, 0.1667, 0.1111], ["Si", 0.6667, 0.5, 0.1111], ["Si", 0.8333, 0.8333, 0.1111], ["Si", 0.6667, 1.0, 0.1111], ["Si", 0.8333, 0.3333, 0.1111], ["Si", 0.0, 0.6667, 0.1111], ["Si", 0.0, 0.1667, 0.1111], ["C", 0.1667, 0.6667, 0.1251], ["C", 0.3333, 0.0, 0.1251], ["C", 0.1667, 0.1667, 0.1251], ["C", 0.3333, 0.5, 0.1251], ["C", 0.5, 0.8333, 0.1251], ["C", 0.5, 0.3333, 0.1251], ["C", 0.6667, 0.6667, 0.1251], ["C", 0.8333, 0.0, 0.1251], ["C", 0.6667, 0.1667, 0.1251], ["C", 0.8333, 0.5, 0.1251], ["C", 0.0, 0.8333, 0.1251], ["C", 0.0, 0.3333, 0.1251], ["Si", 0.1667, 0.6667, 0.1667], ["Si", 0.3333, 0.0, 0.1667], ["Si", 0.1667, 0.1667, 0.1667], ["Si", 0.3333, 0.5, 0.1667], ["Si", 0.5, 0.8333, 0.1667], ["Si", 0.5, 0.3333, 0.1667], ["Si", 0.6667, 0.6667, 0.1667], ["Si", 0.8333, 0.0, 0.1667], ["Si", 0.6667, 0.1667, 0.1667], ["Si", 0.8333, 0.5, 0.1667], ["Si", 0.0, 0.8333, 0.1667], ["Si", 0.0, 0.3333, 0.1667], ["C", 1.0, 0.5, 0.1805], ["C", 0.1667, 0.8333, 0.1805], ["C", 0.0, 0.0, 0.1805], ["C", 0.1667, 0.3333, 0.1805], ["C", 0.3333, 0.6667, 0.1805], ["C", 0.3333, 0.1667, 0.1805], ["C", 0.5, 0.5, 0.1805], ["C", 0.6667, 0.8333, 0.1805], ["C", 0.5, 1.0, 0.1805], ["C", 0.6667, 0.3333, 0.1805], ["C", 0.8333, 0.6667, 0.1805], ["C", 0.8333, 0.1667, 0.1805], ["Si", 1.0, 0.5, 0.2223], ["Si", 0.1667, 0.8333, 0.2223], ["Si", 0.0, 0.0, 0.2223], ["Si", 0.1667, 0.3333, 0.2223], ["Si", 0.3333, 0.6667, 0.2223], ["Si", 0.3333, 0.1667, 0.2223], ["Si", 0.5, 0.5, 0.2223], ["Si", 0.6667, 0.8333, 0.2223], ["Si", 0.5, 1.0, 0.2223], ["Si", 0.6667, 0.3333, 0.2223], ["Si", 0.8333, 0.6667, 0.2223], ["Si", 0.8333, 0.1667, 0.2223], ["C", 0.1667, 0.6667, 0.2362], ["C", 0.3333, 0.0, 0.2362], ["C", 0.1667, 0.1667, 0.2362], ["C", 0.3333, 0.5, 0.2362], ["C", 0.5, 0.8333, 0.2362], ["C", 0.5, 0.3333, 0.2362], ["C", 0.6667, 0.6667, 0.2362], ["C", 0.8333, 0.0, 0.2362], ["C", 0.6667, 0.1667, 0.2362], ["C", 0.8333, 0.5, 0.2362], ["C", 0.0, 0.8333, 0.2362], ["C", 0.0, 0.3333, 0.2362], ["H", 0.1667, 0.6667, 0.2598], ["H", 0.3333, 0.0, 0.2598], ["H", 0.1667, 0.1667, 0.2598], ["H", 0.3333, 0.5, 0.2598], ["H", 0.5, 0.8333, 0.2598], ["H", 0.5, 0.3333, 0.2598], ["H", 0.6667, 0.6667, 0.2598], ["H", 0.8333, 0.0, 0.2598], ["H", 0.6667, 0.1667, 0.2598], ["H", 0.8333, 0.5, 0.2598], ["H", 0.0, 0.8333, 0.2598], ["H", 0.0, 0.3333, 0.2598], ["Y", 0.7059, 0.4042, 0.8], ["Y", 0.3134, 0.7802, 0.7306], ["O", 0.5699, 0.4342, 0.7625], ["O", 0.1632, 0.8437, 0.6418], ["O", 0.4563, 0.5302, 0.91], ["Y", 0.6506, 0.4817, 0.6696], ["O", 0.4268, 0.6289, 0.8546], ["O", 0.1868, 0.8325, 0.9625], ["O", 0.0643, 0.9657, 0.7933], ["Y", 0.0907, 0.6625, 0.67], ["O", 0.7079, 0.1049, 0.8837], ["O", 0.6931, 0.6452, 0.7021], ["O", 0.7771, 0.9507, 0.7025], ["Y", 0.6435, 0.8987, 0.8627], ["Y", 0.1058, 0.9492, 0.7395], ["O", 0.495, 0.5089, 0.6423], ["O", 0.3851, 0.5107, 0.7436], ["O", 0.8456, 0.7984, 0.7508], ["O", 0.7066, 0.7762, 0.8884], ["O", 0.1576, 0.4583, 0.8864], ["O", 0.4734, 0.1342, 0.91], ["O", 0.6365, 0.1412, 0.6947], ["O", 0.6598, 0.3191, 0.6416], ["Y", 0.631, 0.7604, 0.7332], ["O", 0.3633, 0.7792, 0.9059], ["O", 0.85, 0.1752, 0.9625], ["O", 0.0145, 0.4957, 0.9627], ["O", 0.83, 0.6604, 0.6412], ["Y", 0.8063, 0.7768, 0.7977], ["Y", 0.5253, 0.1603, 0.8642], ["Y", 0.1377, 0.3995, 0.7365], ["Y", 0.6673, 0.692, 0.9361], ["O", 0.4951, 0.9857, 0.9631], ["Y", 0.0495, 0.3103, 0.9344], ["O", 0.3148, 0.674, 0.6421], ["Y", 0.3085, 0.0988, 0.7995], ["O", 0.1808, 0.5186, 0.785], ["O", 0.1737, 0.3564, 0.6417], ["Ga", 0.405, 0.3476, 0.7313], ["O", 0.7021, 0.5146, 0.91], ["Ga", 0.3473, 0.5995, 0.8955], ["O", 0.2705, 0.287, 0.8118], ["Ga", 0.8341, 0.1049, 0.729], ["O", 0.0371, 0.2699, 0.8411], ["O", 0.6395, 0.5643, 0.8196], ["Y", 0.1138, 0.6847, 0.7906], ["O", 0.3126, 0.1652, 0.7518], ["Y", 0.6707, 0.1578, 0.934], ["O", 0.4738, 0.7627, 0.7008], ["Y", 0.2355, 0.8301, 0.8706], ["Y", 0.2067, 0.5003, 0.8358], ["O", 0.8189, 0.1481, 0.6414], ["O", 0.4761, 0.9407, 0.8425], ["O", 0.9996, 0.9966, 0.9639], ["O", 0.6651, 0.8451, 0.9643], ["Y", 0.8326, 0.5794, 0.7371], ["Y", 0.0999, 0.176, 0.6718], ["Y", 0.1467, 0.995, 0.935], ["Y", 0.6058, 0.5524, 0.8702], ["O", 0.888, 0.6191, 0.7897], ["O", 0.0554, 0.9758, 0.6964], ["Ga", 0.3444, 0.8155, 0.9466], ["Y", 0.8567, 0.8354, 0.6716], ["O", 0.2604, 0.3335, 0.7026], ["O", 0.7833, 0.3636, 0.754], ["O", 0.4474, 0.3217, 0.8713], ["O", 0.2725, 0.0413, 0.8493], ["O", 0.5146, 0.3085, 0.7039], ["O", 0.8756, 0.3573, 0.9134], ["Y", 0.9177, 0.5758, 0.9301], ["O", 0.656, 0.3226, 0.9613], ["O", 0.1943, 0.341, 0.9659], ["O", 0.1452, 0.1725, 0.9083], ["O", 0.4876, 0.0024, 0.6407], ["O", 0.6576, 0.0237, 0.7502], ["O", 0.3198, 0.9568, 0.7105], ["Y", 0.6106, 0.945, 0.6707], ["O", 0.9896, 0.4869, 0.6403], ["Y", 0.4127, 0.1026, 0.6731], ["O", 0.3381, 0.6619, 0.9642], ["Y", 0.348, 0.5456, 0.6737], ["O", 0.9845, 0.1745, 0.7568], ["O", 0.521, 0.5028, 0.9647], ["Y", 0.4486, 0.5103, 0.7902], ["O", 0.9614, 0.2515, 0.7026], ["O", 0.1354, 0.6564, 0.8382], ["O", 0.8693, 0.5233, 0.6916], ["O", 0.311, 0.1748, 0.6423], ["Y", 0.5759, 0.1895, 0.7406], ["Y", 0.8874, 0.3114, 0.8691], ["O", 0.3296, 0.8725, 0.7774], ["Y", 0.2233, 0.2136, 0.8649], ["O", 0.7819, 0.9663, 0.8197], ["Y", 0.0051, 0.1369, 0.8023], ["O", 0.9883, 0.0021, 0.6394], ["O", 0.677, 0.8289, 0.6413], ["O", 0.0809, 0.7916, 0.9043], ["O", 0.732, 0.3407, 0.8448], ["O", 0.8407, 0.6738, 0.9627], ["O", 0.0796, 0.7246, 0.7409], ["Y", 0.4753, 0.3361, 0.9312], ["O", 0.5759, 0.7479, 0.7817], ["Y", 0.5529, 0.9489, 0.7956], ["Y", 0.8367, 0.3124, 0.6724], ["O", 0.1839, 0.573, 0.7034], ["O", 0.3281, 0.1598, 0.9631], ["O", 0.5411, 0.162, 0.7932]]}, "definitions": "The barrier for holes is the channel's valence edge less the insulator's, and that for electrons is the insulator's conduction edge less the channel's. By our own rule, the glass's valence edge passes over one filled level for every 20 anions, which in oxides usually puts it 0.2 to 0.7 eV under the highest, and with nitrogen can put it further. Its conduction edge passes over up to as many empty levels that are spread over fewer than ten atoms.", "run_times": ["r²SCAN and HSE06 on the channel's crystal (8 atoms): 8 s on 16 vCPUs (Intel Xeon).", "melt, quench and vibrations of the glass with PET-MAD, 6 runs (100 atoms): 735 to 2,559 s each on 4 vCPUs (AMD EPYC, Intel Xeon).", "r²SCAN relaxation of the glass in the DFT code, 6 runs (100 atoms): 115 to 402 s each on 16 vCPUs (AMD EPYC, Intel Xeon).", "levels of the glass in the DFT code, once with HSE06 and twice with dielectric-dependent PBE0, 6 runs (100 atoms): 218 to 368 s each on 16 vCPUs (AMD EPYC).", "melt and quench of the insulator on the channel with PET-MAD, 10 runs (275 atoms): 762 to 2,189 s each on 16 vCPUs (AMD EPYC, Intel Xeon).", "r²SCAN relaxation of the stack in the DFT code, 10 runs (371 atoms): 197 to 675 s each on 16 vCPUs (AMD EPYC, Intel Xeon)."]}